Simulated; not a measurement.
{"formula": "RbNa2PO4", "space_group": "I-42m", "property": "band gap", "method": {"name": "HSE06, without phonons or spin–orbit coupling, but for the values that name the coupling", "program": "dft"}, "notes": ["Coordinates of k are in the reciprocal axes of the conventional cell."], "values": {"band_gap_eV": 6.02, "gap_type": "indirect", "valence_top_at": "zone-boundary point k = (0.5, 0.5, 0)", "conduction_bottom_at": "Γ", "least_direct_gap_eV": 6.1, "least_direct_gap_at": "Γ", "band_gap_with_spin_orbit_eV": 6.02}, "structure": {"cell": {"a": 5.64, "c": 7.307}, "sites": [["Rb", "2a", 0, 0, 0], ["Na", "4d", 0, 0.5, 0.25], ["P", "2b", 0, 0, 0.5], ["O", "8i", 0.1594, 0.1594, 0.3782]], "relaxed_in": "r²SCAN", "starting_structure": "a calculated one, made by putting other elements into a structure from the Materials Project or the Crystallography Open Database and relaxing it with the learned potential PET-OMat"}, "ground_state": {"method": "r²SCAN", "program": "dft", "energy_above_hull_meV_per_atom": 2, "band_gap_eV": 4.94, "magnetic_order": "none"}, "notes_on_the_results": {"notes": ["Spin–orbit coupling doesn't change the gap in r²SCAN on this structure, and so is taken not to change HSE06's."], "on_the_method": {"known_error": "In our tests on 19 crystals other than halides to which it gave over 6 eV, HSE06 missed the measured gap, mostly an edge of absorption, by 0.65 eV on average, and was usually too narrow."}}, "run_times": {"this_property": ["HSE06 single point with band energies (8 atoms, 75 k-points, bands at 4 k-points): 10 s on 16 vCPUs (AMD EPYC).", "r²SCAN+SOC single point with band energies (8 atoms, 72 k-points, with a search for the band edges over many further k-points): 10 s on 16 vCPUs (AMD EPYC).", "Together these used 5.3 vCPU-minutes.", "Of these, the runs added for a study of the band edges with spin–orbit coupling (methods run: r²SCAN+SOC) used 2.7 vCPU-minutes.", "A calculation may also rest on runs that weren't added for it."]}}